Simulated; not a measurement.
{"formula": "Cu3Sn", "space_group": "P6_3/mmc", "property": "shifts of the vibrations at Γ with pressure", "method": {"name": "harmonic modes at Γ, from force constants by perturbation theory in r²SCAN, in cells with 2% less and more volume, with the shape and atoms relaxed", "program": "The DFT code, with our own scripts for the modes and their slopes", "known_error": "In our only test on a metal, Sb, the slope was nearly twice the measured one, while in 14 insulators without moments, half of 62 measured slopes, all under 10 cm⁻¹ per GPa, were met within 0.4."}, "notes": ["A Grüneisen parameter is −d ln ν/d ln V, and a slope is that times the frequency over the bulk modulus, both at zero pressure and 0 K.", "In our tests, two codes' Grüneisen parameters differed by up to 0.15 for lines above 170 cm⁻¹, and mostly by up to 0.4 for those from 90 to 150, and none under 90 was compared. For a line near 90 cm⁻¹ that pressure softens fast, they were −5.9 and −4.4.", "The k-points can move a metal's low modes far: in our tests a denser mesh raised one by half in one metal, and made a large imaginary one real in another.", "The values leave out spin–orbit coupling.", "The remaining notes are on the crystal's structure and ground state.", "r²SCAN puts grey tin, the reference for Sn, about 0.1 eV per atom too far below white tin, the metal (against the real difference in Mehl et al., arXiv:2010.07168). So a metal's formation energy can be about 0.1 eV too high for each Sn atom, as our fit to measured intermetallics also finds, with a wide scatter. That changes its energy above the hull only where elemental Sn is a competing phase."], "caution": "Some of these results are doubtful; see the notes after them.", "values": {"highest_mode_slope_cm-1_per_GPa": 3.8, "highest_mode_gruneisen_parameter": 2.11, "least_gruneisen_parameter_of_modes_from_50_cm-1": 1.4, "modes": [{"frequency_cm-1": 87, "symmetry": "E2g", "allowed_in": "Raman", "gruneisen_parameter": 1.4, "slope_cm-1_per_GPa": 1.0, "kinetic_energy_and_motion": "Cu 60%, Sn 40%"}, {"frequency_cm-1": 106, "symmetry": "B1g", "allowed_in": "neither Raman nor infrared", "gruneisen_parameter": 1.6, "slope_cm-1_per_GPa": 1.4, "kinetic_energy_and_motion": "Sn 82%, Cu 18%"}, {"frequency_cm-1": 113, "symmetry": "E2g", "allowed_in": "Raman", "gruneisen_parameter": 1.8, "slope_cm-1_per_GPa": 1.7, "kinetic_energy_and_motion": "Cu 77%, Sn 23%"}, {"frequency_cm-1": 115, "symmetry": "A2g", "allowed_in": "neither Raman nor infrared", "gruneisen_parameter": 2.8, "slope_cm-1_per_GPa": 2.6, "kinetic_energy_and_motion": "Cu 100%"}, {"frequency_cm-1": 121, "symmetry": "E1g", "allowed_in": "Raman", "gruneisen_parameter": 2.2, "slope_cm-1_per_GPa": 2.2, "kinetic_energy_and_motion": "Cu 100%"}, {"frequency_cm-1": 131, "symmetry": "E1u", "allowed_in": "infrared", "gruneisen_parameter": 2.2, "slope_cm-1_per_GPa": 2.4, "kinetic_energy_and_motion": "Cu 80%, Sn 20%"}, {"frequency_cm-1": 141, "symmetry": "B1u", "allowed_in": "neither Raman nor infrared", "gruneisen_parameter": 2.7, "slope_cm-1_per_GPa": 3.1, "kinetic_energy_and_motion": "Cu 100%"}, {"frequency_cm-1": 155, "symmetry": "A2u", "allowed_in": "infrared", "gruneisen_parameter": 2.4, "slope_cm-1_per_GPa": 3.0, "kinetic_energy_and_motion": "Sn 62%, Cu 38%"}, {"frequency_cm-1": 158, "symmetry": "B2u", "allowed_in": "neither Raman nor infrared", "gruneisen_parameter": 2.3, "slope_cm-1_per_GPa": 3.0, "kinetic_energy_and_motion": "Cu 100%"}, {"frequency_cm-1": 171, "symmetry": "E2u", "allowed_in": "neither Raman nor infrared", "gruneisen_parameter": 2.05, "slope_cm-1_per_GPa": 2.8, "kinetic_energy_and_motion": "Cu 100%"}, {"frequency_cm-1": 177, "symmetry": "E1u", "allowed_in": "infrared", "gruneisen_parameter": 2.63, "slope_cm-1_per_GPa": 3.8, "kinetic_energy_and_motion": "Cu 58%, Sn 42%"}, {"frequency_cm-1": 178, "symmetry": "A1g", "allowed_in": "Raman", "gruneisen_parameter": 2.15, "slope_cm-1_per_GPa": 3.1, "kinetic_energy_and_motion": "Cu 100%"}, {"frequency_cm-1": 199, "symmetry": "E2g", "allowed_in": "Raman", "gruneisen_parameter": 2.59, "slope_cm-1_per_GPa": 4.2, "kinetic_energy_and_motion": "Cu 64%, Sn 36%"}, {"frequency_cm-1": 221, "symmetry": "B1g", "allowed_in": "neither Raman nor infrared", "gruneisen_parameter": 2.11, "slope_cm-1_per_GPa": 3.8, "kinetic_energy_and_motion": "Cu 82%, Sn 18%"}], "bulk_modulus_GPa": 123, "percent_change_of_axes_for_1_percent_of_volume": {"a": 0.4, "c": 0.21}}, "measured": ["Measured on Cu3Sn (Pmmn): bulk modulus 113.8 GPa (ultrasonic pulse-echo)."], "structure": {"cell": {"a": 5.512, "c": 4.27}, "sites": [["Cu", "6h", 0.8446, 0.6892, 0.25], ["Sn", "2c", "1/3", "2/3", 0.25]], "relaxed_in": "r²SCAN", "starting_structure": "a calculated one from the Materials Project"}, "ground_state": {"method": "r²SCAN", "program": "dft", "energy_above_hull_meV_per_atom": 26, "magnetic_order": "none"}, "notes_on_the_results": {"notes": ["If it's really a metal, free electrons largely hide the infrared lines.", "A separate calculation of its harmonic spectrum, by frozen waves, found no imaginary mode at its own wavevectors."]}, "run_times": {"this_property": ["r²SCAN relaxation in a fixed cell, 3 runs (8 atoms, 972 k-points): from 14 s to 37 s (both of those: 3 steps) on 4 vCPUs, summing to 66 s.", "r²SCAN relaxation in a fixed cell, 2 runs (8 atoms, 972 k-points): 9 s (3 steps) and 9 s (1 step) on 16 vCPUs (AMD EPYC).", "r²SCAN DFPT Γ-point phonons with their ground state, 3 runs (8 atoms, 972 k-points): 8.7 to 10 min each on 16 vCPUs (AMD EPYC), summing to 28 min.", "Together these used 7.7 vCPU-hours."]}}